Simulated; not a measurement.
{"formula": "C12H6O3", "space_group": "C2/c", "property": "orbital make-up of the electronic states", "method": {"name": "r²SCAN+rVV10, with Löwdin's projections of the states", "program": "our DFT code", "known_error": "In our tests on 61 crystals, our DFT code and VASP agreed within 0.05 eV on a centre and 1 point on a share nine times in ten, but another choice of orbitals often changes a share by 10 to 60% of itself, and typically moves a centre by 0.1 eV, or by 0.3 for an early metal's d and 0.7 for a metal's p."}, "notes": ["Our DFT code projects the states on free atoms' orbitals, made orthogonal by Löwdin's method, and our own script averages over energy, so counts and shares are approximate.", "A shell's centre is the mean energy of the middle 80% of its filled states, over all its element's atoms, and its marks are the means around their 10% and 90% points. Its count includes its share of the bonds, so a formally empty shell has one too.", "Energies are from the valence-band top, and states are counted down to −12 eV. A shell may have gaps between its marks, so its centre is a mean and needn't be a level. Weight in a distant band can pull a mark far out, and the centre too.", "The shares of the highest filled and the lowest empty state are means over any states that are degenerate with them. Those within 0.3 eV can differ, since a flatter band nearby can outweigh that state.", "The rest of the states lies in shells that aren't named, such as most elements' outer s, or in no orbital, as between the atoms.", "The remaining notes are on the crystal's structure and ground state.", "In a crystal of molecules, the gap in r²SCAN+rVV10 was typically 35 to 45% narrower than by G₀W₀ in our tests."], "caution": "Some of these results are doubtful; see the notes after them.", "structure": {"cell": {"a": 15.003, "b": 8.669, "c": 6.915, "beta": 116.89}, "sites": [["C", "8f", 0.0506, 0.0089, 0.2646], ["C", "8f", 0.0508, 0.2968, 0.2638], ["C", "8f", 0.0771, 0.4478, 0.271], ["C", "8f", 0.1013, 0.153, 0.278], ["C", "8f", 0.1168, 0.1044, 0.7835], ["C", "8f", 0.1942, 0.1151, 0.304], ["H", "8f", 0.1133, 0.2283, 0.7847], ["H", "8f", 0.1441, 0.5047, 0.2881], ["H", "8f", 0.2416, 0.3181, 0.6757], ["O", "4e", 0, 0.5404, 0.25], ["O", "8f", 0.2045, 0.0413, 0.808]], "relaxed_in": "r²SCAN+rVV10", "starting_structure": "a measured one from the Crystallography Open Database"}, "values": {"filled_shells": {"C 2p": {"electrons_per_atom": 2.7, "centre_eV": -5.52, "lower_mark_eV": -10.6, "upper_mark_eV": -0.7}, "H 1s": {"electrons_per_atom": 0.7, "centre_eV": -7.56, "lower_mark_eV": -10.0, "upper_mark_eV": -5.2}, "O 2p": {"electrons_per_atom": 4.1, "centre_eV": -6.09, "lower_mark_eV": -9.8, "upper_mark_eV": -3.2}}, "shares_within_0.3_eV_of_the_valence_band_top_percent": {"C 2p": 95, "O 2p": 4, "the rest": 1}, "shares_within_0.3_eV_of_the_conduction_band_bottom_percent": {"C 2p": 75, "O 2p": 19, "the rest": 6}, "shares_of_the_highest_filled_state_percent": {"C 2p": 99, "the rest": 1}, "shares_of_the_lowest_empty_state_percent": {"C 2p": 73, "O 2p": 20, "the rest": 7}}, "ground_state": {"method": "r²SCAN+rVV10", "program": "our DFT code", "energy_above_hull_meV_per_atom": 368, "magnetic_order": "none"}, "notes_on_the_results": {"notes": ["What a shell has below the lowest energy that is counted, as in the 2s bands of N, O and F, is left out, so its count can be short. That limit may run through a band here, so the marks and centres of C 2p and H 1s may depend on it.", "The remaining notes are on the crystal's structure and ground state.", "Its volume ends 6% smaller than in the measured structure from which it began. The calculation leaves out thermal and zero-point expansion."]}, "run_times": {"this_property": ["Our DFT code, r²SCAN+rVV10 single point with density of states (42 atoms, 4×4×4 k-mesh, 576-point k-mesh for the density of states): 54 s on 16 vCPUs (AMD EPYC)."]}}